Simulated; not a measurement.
{"formula": "La6PdAl2", "space_group": "P-62m", "property": "Bader charges", "method": {"name": "r²SCAN, with Bader's analysis of the density", "program": "our DFT code", "known_error": "In our tests on over 100 crystals, our DFT code's and VASP's mean charges of an element differed by 0.01 e in the median, and by about 0.3 e at most, in perchlorates, where our DFT code's match a calculation with all the electrons."}, "notes": ["A Bader charge is not an oxidation state: in a salt it's usually smaller, and in an alloy it also counts how the atoms share the space.", "Our own script averages the atoms' charges, and gives any maximum of the density on a bond between two like atoms of a non-metal or metalloid to those atoms.", "Electrons between the atoms, as in an electride, count as an atom's unless the density has a maximum there."], "caution": "The crystal's structure or ground state is in some doubt; see the notes after the results.", "structure": {"cell": {"a": 8.984, "c": 3.928}, "sites": [["La", "3f", 0.4062, 0, 0], ["La", "3g", 0.7473, 0, 0.5], ["Pd", "1a", 0, 0, 0], ["Al", "2d", "1/3", "2/3", 0.5]], "relaxed_in": "r²SCAN", "starting_structure": "a calculated one from the Alexandria database"}, "values": {"mean_charges_e": {"La": 0.78, "Pd": -1.77, "Al": -1.45}, "mean_basin_volumes_Å3": {"La": 29.2, "Pd": 29.8, "Al": 34.7}}, "ground_state": {"method": "r²SCAN", "program": "our DFT code", "energy_above_hull_meV_per_atom": 57, "magnetic_order": "antiferromagnetic", "kind_of_order_is_decided_in_this_method": false}, "notes_on_the_results": {"notes": ["The remaining notes are on the crystal's structure and ground state.", "The magnetic order is undecided, since the lowest states are too close to rank with confidence. Only some starts reach its moments, and DFT often gives such a metal moments that the real one lacks, so this one's may not be real.", "In its magnetic order, a distortion shifts atoms by up to 0.02 Å, which is averaged out in the structure that is given."]}, "run_times": {"this_property": ["Our DFT code, r²SCAN single point with Bader charges, 2 runs (18 atoms, 234 k-points, spin-polarised): 5.1 to 6.5 min each on 16 vCPUs (AMD EPYC)."]}}